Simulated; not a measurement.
{"formula": "NiC2O4", "space_group": "P2_1/c", "property": "quasiparticle band gap", "method": {"name": "G₀W₀ from r²SCAN, without phonons or spin–orbit coupling, but for the values that name the coupling", "program": "VASP 6.6.1", "known_error": "In our tests on 16 magnetic insulators of 3d metals, G₀W₀ from r²SCAN missed the measured gap, mostly an optical one, by 0.35 eV on average and by 1.1 at worst, and was usually too narrow."}, "notes": ["The d orbitals of Ni are filled as in the ground state, but neither r²SCAN nor G₀W₀ has a U.", "Whether the gap is direct is judged in the zone of the magnetic cell, which is twice as large as the crystal's primitive cell and folds its bands.", "In our tests from r²SCAN on three crystals with straight Ni–O–Ni or Ni–F–Ni links, finding the basis's effect with parallel spins left the gap 0.2 to 0.35 eV too narrow.", "Excitations within a partly filled d shell can absorb light far below this gap.", "VASP gives the quasiparticle levels, in the ground state's magnetic order, and our own scripts extrapolate them in k-points and basis and interpolate them between k-points.", "The remaining notes are on the crystal's structure and ground state.", "r²SCAN+U can choose the wrong magnetic order, or give one to a crystal that really has none."], "caution": "Some of these results are doubtful; see the notes after them.", "values": {"band_gap_eV": 5.36, "gap_type": "indirect, but nearly direct", "least_direct_gap_eV": 5.39, "numerical_error_eV": 0.2, "band_gap_with_spin_orbit_eV": 5.34, "band_gap_in_r²SCAN_eV": 2.89, "quasiparticle_weight_at_valence_top": 0.71, "quasiparticle_weight_at_conduction_bottom": 0.78}, "structure": {"cell": {"a": 5.306, "b": 4.984, "c": 6.007, "beta": 119.98}, "sites": [["Ni", "2a", 0, 0, 0], ["C", "4e", 0.4547, 0.122, 0.91], ["O", "4e", 0.197, 0.2074, 0.8194], ["O", "4e", 0.3572, 0.7195, 0.6331]], "relaxed_in": "r²SCAN+U (U = 2.4 eV on Ni)", "starting_structure": "a calculated one from the Materials Project"}, "ground_state": {"method": "r²SCAN+U", "program": "our DFT code", "energy_above_hull_meV_per_atom": 88, "band_gap_eV": 3.81, "magnetic_order": "antiferromagnetic"}, "notes_on_the_results": {"notes": ["Other k-points, in another valley or along a flat band, lie so near an edge in energy that whether the gap is direct is too close to tell.", "By their charge within the atoms' spheres, the states at the top are 58% Ni d and 30% O p, and those at the bottom 34% O p and 30% C p. An empty d level lies within the error of the bottom, so which kind of state is lowest is too close to tell. In these runs r²SCAN's own gap is 2.89 eV, and these two states lie 3.51 eV apart in it. The electrons' permittivity ε∞, in the RPA on r²SCAN's orbitals, is 3.4 on the finest mesh. The quasiparticles' weights Z are 0.71 at the top and 0.78 at the bottom.", "Convergence: meshes of 8 and 12 k-points, with the screening and the empty bands cut off at 100 eV, put the two edge states 5.53 eV apart. Extrapolating the mesh changes that by +0.01 eV, and extrapolating the basis by −0.18 eV. These steps are numerical, and only their sum is G₀W₀'s gap. The basis's effect was found on a coarse mesh, in the chemical cell with parallel spins, with cutoffs of up to 390 eV, and carried to these states by a fit on their orbitals. The gap's numerical error is about ±0.20 eV, mostly from the basis.", "With spin–orbit coupling and the spins along c, the gap is 5.34 eV. The shifts are those of like states in self-consistent r²SCAN+U, at the edges' k-points and others near them in energy. That run has a U of 4 eV, starts from the collinear filling of the d orbitals, and tries no other."]}, "run_times": {"this_property": ["Our DFT code, r²SCAN+U single point with band energies (28 atoms, 144 k-points, bands at 4 k-points, spin-polarised): 16 s on 16 vCPUs (AMD EPYC)."]}}